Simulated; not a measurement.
{"formula": "La2AgCuO2Te2", "space_group": "P-4m2", "property": "large polarons", "method": {"name": "r²SCAN, by Fröhlich's model and Feynman's solution of it, from the band masses, the Born charges and the vibrations at Γ", "program": "dft", "known_error": "In our tests on six simple semiconductors and halides, the electrons' coupling lay within 20% of the value that follows from measurements in five (listed by Devreese, arXiv:cond-mat/0004497) and was half of it in CuCl (whose measured phonon we took from memory), and holes, edges of d or f bands and compounds of Pb, Bi or Po weren't tested."}, "notes": ["Spin–orbit coupling is left out. Where an edge is made of the levels of Te, other than s levels, it can change that carrier's mass severalfold, and the other values change with the mass.", "Masses are in electron masses, at the polar phonons' energy from each band edge, and α is the Fröhlich coupling. The model leaves out short-range forces, which can trap a carrier whatever its α.", "Here k is in the reciprocal vectors of the cell that is given.", "The remaining notes are on the crystal's structure and ground state.", "r²SCAN puts Cu's and Ag's filled d levels too high, so such a compound's gap is typically 0.6 to 1.1 eV too narrow, and can close.", "With spin–orbit coupling a gap in r²SCAN is usually too narrow, so it needn't be nearer the real one than the gap without."], "structure": {"cell": {"a": 4.21, "c": 9.703}, "sites": [["Ag", "1a", 0, 0, 0], ["La", "2g", 0, 0.5, 0.3793], ["Cu", "1b", 0.5, 0.5, 0], ["O", "1c", 0.5, 0.5, 0.5], ["O", "1d", 0, 0, 0.5], ["Te", "2g", 0, 0.5, 0.8127]], "relaxed_in": "r²SCAN", "starting_structure": "a calculated one from the Open Quantum Materials Database"}, "values": {"electron_frohlich_coupling": null, "electron_polaron_binding_meV": null, "electron_polaron_mass_m_e": null, "hole_frohlich_coupling": 1.52, "hole_polaron_binding_meV": 49, "hole_polaron_mass_m_e": 0.77, "mean_longitudinal_polar_phonon_meV": 32}, "ground_state": {"method": "r²SCAN", "program": "dft", "energy_above_hull_meV_per_atom": 29, "magnetic_order": "none"}, "notes_on_the_results": {"notes": ["ε∞ is 7.68 and ε₀ is 21.0, and 1/ε∞ − 1/ε₀, as a mean over directions, is 0.0825. The longitudinal polar modes that screen most lie between 12 and 60 meV. One mean stands for them only roughly.", "Electrons, at a point near k = (0.49, 0.33, 0): the conductivity mass is 1.2, and α uses ⟨√m⟩² = 1.4. Summed over the polar modes, α is 2.15, and with a mean phonon of 32 meV the length √(ħ/2mω) is 9.1 Å. The polaron is bound by 70.3 meV, and its mass is 2.2. With the band's anisotropy, the coupling is taken to add to the polaron's mass as α = 2.89 would in a round band. By direction and band, the masses run from about 0.59 to 6.0 or more, so one mass stands for them only roughly. None of these numbers for the electrons counts as a value, since in r²SCAN another valley at Γ, or a flat stretch of the band, lies within 0.05 eV of their edge, and the model leaves that out.", "Holes, at Γ: the conductivity mass is 0.55, and α uses ⟨√m⟩² = 0.71, over 2 bands. Summed over the polar modes, α is 1.52, and with a mean phonon of 32 meV the length √(ħ/2mω) is 13.0 Å. The polaron is bound by 49.4 meV, and its mass is 0.77. With the band's anisotropy, the coupling is taken to add to the polaron's mass as α = 1.78 would in a round band. The bands' mixing, which is left out, would make the polaron heavier. By direction and band, the masses run from about 0.19 to 3.0 or more, so one mass stands for them only roughly."]}, "run_times": {"this_property": ["r²SCAN DFPT Γ-point phonons, permittivity and Born charges with their ground state (8 atoms, 100 k-points, further k-points of its own for the field's response): 43 s on 16 vCPUs (AMD EPYC).", "r²SCAN single point with band energies (8 atoms, 64 k-points, bands at 197 k-points): 13 s on 16 vCPUs (AMD EPYC).", "r²SCAN single point with band energies, 5 runs (8 atoms, 64 k-points): from 7 s (bands at 1 k-point) to 18 s (bands at 49 k-points) on 4 vCPUs (AMD EPYC), summing to 56 s.", "Together these used 19 vCPU-minutes."]}}